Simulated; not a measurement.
{"formula": "Sr2Sc4As3O2", "space_group": "I4/mmm", "property": "plasma frequency and Fermi velocity", "method": {"name": "r²SCAN", "program": "The DFT code and BoltzTraP2 26.3.1", "known_error": "In our tests on 28 metals, its plasma frequencies missed the measured ones by 13% in the median and were mostly too high, most of all in the magnets Fe and FeSn, at 1.7 and 2.6 times the measured."}, "notes": ["BoltzTraP2 interpolated the bands from 244 irreducible k-points. The sums over the Fermi surface are at 300 K, without spin–orbit coupling. The plasma frequency is Drude's, unscreened. All electrons are taken to have one mean free path λ, which isn't calculated. Correlations that make electrons heavier are left out."], "values": {"plasma_frequency_eV": 2.51, "rms_fermi_velocity_1e5_m_per_s": 3.6, "resistivity_times_mean_free_path_1e-16_ohm_m2": 30.3, "lowest_plasma_frequency_eV": 0.87, "highest_plasma_frequency_eV": 3.01, "resistivity_times_mean_free_path_along_best_axis_1e-16_ohm_m2": 21.0, "resistivity_times_mean_free_path_along_worst_axis_1e-16_ohm_m2": 261}, "structure": {"cell": {"a": 4.308, "c": 23.632}, "sites": [["Sr", "4e", 0, 0, 0.3059], ["Sc", "8g", 0, 0.5, 0.0754], ["As", "2a", 0, 0, 0], ["As", "4e", 0, 0, 0.1617], ["O", "4e", 0, 0, 0.416]], "relaxed_in": "r²SCAN", "starting_structure": "a calculated one from the Alexandria database"}, "ground_state": {"method": "r²SCAN", "program": "dft", "energy_above_hull_meV_per_atom": 27, "magnetic_order": "none"}, "notes_on_the_results": {"notes": ["The plasma frequency is 3.01 eV in the ab plane and 0.87 along c, with a root mean square of 2.51. On their own k-mesh, these sums have 0.37 states per eV and atom at the Fermi level.", "The resistivity times λ is 21.0 × 10⁻¹⁶ Ω m² in the ab plane and 261 along c, with a harmonic mean of 30.3."]}, "run_times": {"this_property": ["r²SCAN single point with band energies (11 atoms, 243 k-points, bands at 45 k-points): 18 s on 4 vCPUs (AMD EPYC).", "r²SCAN single point with band energies, 4 runs (11 atoms, 243 k-points): from 10 s (bands at 108 k-points) to 14 s (bands at 320 k-points) on 16 vCPUs (AMD EPYC), summing to 48 s.", "BoltzTraP2, band interpolation and Boltzmann transport, 3 runs (11 atoms, 6 bands): from 3 s (45 irreducible k-points) to 3 s (244 irreducible k-points) on 4 vCPUs (Intel Xeon), summing to 9 s.", "Together these used 15 vCPU-minutes."]}}